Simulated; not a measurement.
{"formula": "C6H15NO2", "space_group": "P-1", "property": "Bader charges", "method": {"name": "r²SCAN+rVV10, with Bader's analysis of the density", "program": "our DFT code", "known_error": "In our tests on over 100 crystals, our DFT code's and VASP's mean charges of an element differed by 0.01 e in the median, and by about 0.3 e at most, in perchlorates, where our DFT code's match a calculation with all the electrons."}, "notes": ["Sites are numbered by element in the order of the structure's list, and are given only where an element's atoms differ by 0.05 e or more.", "A Bader charge is not an oxidation state: in a salt it's usually smaller, and in an alloy it also counts how the atoms share the space.", "Our own script averages the atoms' charges, and gives any maximum of the density on a bond between two like atoms of a non-metal or metalloid to those atoms.", "The remaining notes are on the crystal's structure and ground state.", "In a crystal of molecules, the gap in r²SCAN+rVV10 was typically 35 to 45% narrower than by G₀W₀ in our tests."], "structure": {"cell": {"a": 6.425, "b": 6.79, "c": 9.285, "alpha": 106.2, "beta": 89.69, "gamma": 98.5}, "sites": [["C", "2i", 0.0144, 0.2499, 0.3593], ["C", "2i", 0.1823, 0.7155, 0.2294], ["C", "2i", 0.2116, 0.8434, 0.6936], ["C", "2i", 0.2321, 0.9233, 0.8641], ["C", "2i", 0.2911, 0.5681, 0.1106], ["C", "2i", 0.3619, 0.6883, 0.6334], ["H", "2i", 0.0291, 0.2969, 0.4819], ["H", "2i", 0.0591, 0.387, 0.3206], ["H", "2i", 0.1209, 0.1379, 0.3153], ["H", "2i", 0.1342, 0.044, 0.9065], ["H", "2i", 0.1687, 0.1359, 0.6742], ["H", "2i", 0.1894, 0.49, 0.0113], ["H", "2i", 0.1824, 0.7953, 0.9123], ["H", "2i", 0.2562, 0.9756, 0.5153], ["H", "2i", 0.4359, 0.6497, 0.0796], ["H", "2i", 0.3508, 0.6345, 0.511], ["H", "2i", 0.32, 0.5547, 0.6771], ["H", "2i", 0.4264, 0.0925, 0.6614], ["H", "2i", 0.3957, -0.0126, 0.9002], ["H", "2i", 0.3367, 0.4501, 0.1588], ["H", "2i", 0.4756, 0.2419, 0.3315], ["O", "2i", 0.0152, 0.3123, 0.7705], ["O", "2i", 0.3002, 0.858, 0.3258], ["N", "2i", 0.2694, 0.0265, 0.6321]], "relaxed_in": "r²SCAN+rVV10", "starting_structure": "a measured one from the Crystallography Open Database"}, "values": {"mean_charges_e": {"C": 0.31, "H": 0.13, "O": -1.29, "N": -1.19}, "charges_of_unlike_sites_e": {"C1": -0.05, "C2": 1.71, "C3": 0.35, "C4": -0.03, "C5": -0.07, "C6": -0.04, "H1": 0.02, "H2": 0.03, "H3": 0.04, "H4": 0.03, "H5": 0.52, "H6": 0.08, "H7": 0.03, "H8": 0.5, "H9": 0.02, "H10": 0.02, "H11": 0.04, "H12": 0.51, "H13": 0.01, "H14": 0.03, "H15": 0.02}, "mean_basin_volumes_Å3": {"C": 8.6, "H": 6.0, "O": 16.9, "N": 13.4}}, "ground_state": {"method": "r²SCAN+rVV10", "program": "our DFT code", "energy_above_hull_meV_per_atom": 46, "magnetic_order": "none"}, "notes_on_the_results": {"notes": ["The basins leave out 2% of the cell, where the density is under 0.001 electrons per bohr³.", "The remaining notes are on the crystal's structure and ground state.", "Its volume ends 9% smaller than in the measured structure from which it began. The calculation leaves out thermal and zero-point expansion."]}, "run_times": {"this_property": ["Our DFT code, r²SCAN+rVV10 single point with Bader charges (48 atoms, 120 k-points): 25 s on 16 vCPUs (Intel Xeon)."]}}